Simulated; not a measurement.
{"formula": "YCuP2", "space_group": "P4/nmm", "property": "surface energy and work function", "of": {"face": "(0 0 1)", "termination": "half a plane of P, with Y at 2.26 Å beneath it as cut"}, "method": {"name": "r²SCAN on a slab", "program": "dft", "known_error": "In our r²SCAN tests, work functions were 0.2 eV too low on average and up to 0.7 (37 faces of 16 crystals), and five elements' mean surface energies within 21% of measurement; compounds' are untested."}, "notes": ["The surface stress is rough: in our test on one face of a metal, it went from 0.8 to 1.9 N/m with the mesh and the thickness.", "The cut leaves half of one plane on each side, and a face that ends in a whole plane can have very different values.", "The cut breaks 29.0 Y–P (2.93 Å) and 14.5 P–P (2.63 Å) bonds per nm², for the two new faces together.", "The slab is bare and stoichiometric. A learned potential (PET-OMat) chose its cut and starting positions, from which r²SCAN relaxed it, with its middle held. A reconstruction may have been missed, and no other thickness was tried.", "The remaining notes are on the crystal's structure and ground state.", "A real form can lie above another if it is made at high pressure or temperature. DFT can also misrank two forms, as r²SCAN puts rutile above anatase, and hcp Co above bcc."], "caution": "The crystal's structure or ground state is in some doubt; see the notes after the results.", "structure": {"origin_choice": 2, "cell": {"a": 3.716, "c": 9.772}, "sites": [["Y", "2c", 0.25, 0.25, 0.2688], ["Cu", "2a", 0.75, 0.25, 0], ["P", "2b", 0.75, 0.25, 0.5], ["P", "2c", 0.25, 0.25, 0.8478]], "relaxed_in": "r²SCAN", "starting_structure": "a measured one from the Crystallography Open Database", "slab": {"atoms": 32, "thickness_A": 19.5, "surface_cell": {"a": 3.72, "b": 7.43, "gamma": 90.0}}}, "values": {"surface_energy_J_per_m2": 1.19, "work_function_eV": 5.27, "tensile_surface_stress_averaged_over_directions_N_per_m": -0.1, "outer_atoms_move_out_from_slab_middle_A": {"P": {"least": -0.2, "greatest": 0.11}}}, "ground_state": {"method": "r²SCAN", "program": "dft", "energy_above_hull_meV_per_atom": 29, "magnetic_order": "none"}, "notes_on_the_results": {"notes": ["The remaining notes are on the crystal's structure and ground state.", "The crystal's relaxation began in space group Cmme with 8 atoms in the primitive cell, and ended within 0.03 Å of the higher symmetry of space group P4/nmm.", "Another structure of this formula, one built by analogy in space group Pnma, lies 18 meV per atom below the crystal."]}, "run_times": {"this_property": ["The learned potential PET-OMat, first guess at the structure, which DFT may not use (8 atoms): 7 s on 4 vCPUs (Intel Xeon).", "The learned potential PET-OMat, screening and relaxations of candidate slabs, 3 runs (at most 112 atoms): from 34 s (1 face) to 2.7 min (12 faces) on 16 vCPUs (AMD EPYC), summing to 3.9 min.", "r²SCAN relaxation in a fixed cell, 3 runs (cell with vacuum): from 35 s (24 atoms, 40 k-points, 6 steps) to 56 s (40 atoms, 28 k-points, 6 steps) on 16 vCPUs (AMD EPYC), summing to 2.2 min.", "r²SCAN single point, 4 runs: from 23 s (16 atoms, 840 k-points) to 53 s (32 atoms, 120 k-points, cell with vacuum) on 16 vCPUs (AMD EPYC), summing to 2.3 min.", "r²SCAN single point, 2 runs (8 atoms): 43 s (1,620 k-points) and 1.8 min (1,595 k-points) on 4 vCPUs (AMD EPYC).", "Together these used 2.4 vCPU-hours.", "These runs were for 3 cuts of its faces together."]}}